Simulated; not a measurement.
{"formula": "CaZnSi2O6", "space_group": "C2/c", "property": "Raman spectrum", "method": {"name": "harmonic modes at Γ, from force constants, Born charges and Raman tensors by perturbation theory in r²SCAN, with Placzek's formula for a powder's areas at 532 nm and 300 K, off resonance", "program": "The DFT code, with our own scripts for the modes, their symmetries and their areas", "known_error": "In our tests on 40 insulators, half of 110 measured Raman lines were met within 1.4%, and nine in ten within 7%; the line of largest area was the one that is measured strongest in 8 of 10 crystals (whose spectra we took from memory), and no efficiency was set against a measured one."}, "notes": ["Strongest means of largest area. Widths aren't calculated, and a narrow line may stand taller.", "Only a few kinds of bond are examined in naming a mode's motion, so it may also stretch others.", "The remaining notes are on the crystal's structure and ground state.", "The gap in r²SCAN is typically 20 to 30% too narrow, by our tests."], "caution": "Some of these results are doubtful; see the notes after them.", "values": {"lines_allowed_by_symmetry": 30, "strongest_line_cm-1": 1009, "strongest_line_percent_of_area": 27, "strongest_line_efficiency_1e-9_per_cm_per_sr": 31, "total_efficiency_1e-9_per_cm_per_sr": 110, "lines": [{"frequency_cm-1": 107, "symmetry": "Bg", "area_percent_of_strongest": 3, "kinetic_energy_and_motion": "Ca 67%"}, {"frequency_cm-1": 130, "symmetry": "Ag", "area_percent_of_strongest": 12, "kinetic_energy_and_motion": "O 71%, Si 27%"}, {"frequency_cm-1": 136, "symmetry": "Bg", "area_percent_of_strongest": 3, "kinetic_energy_and_motion": "Zn 81%"}, {"frequency_cm-1": 153, "symmetry": "Bg", "area_percent_of_strongest": "<1", "kinetic_energy_and_motion": "O 71%, Si 19%"}, {"frequency_cm-1": 157, "symmetry": "Ag", "area_percent_of_strongest": 1, "kinetic_energy_and_motion": "Zn 84%"}, {"frequency_cm-1": 169, "symmetry": "Ag", "area_percent_of_strongest": 6, "kinetic_energy_and_motion": "Ca 58%, O 24%"}, {"frequency_cm-1": 181, "symmetry": "Bg", "area_percent_of_strongest": 3, "kinetic_energy_and_motion": "Ca 39%, Zn 33%, O 22%"}, {"frequency_cm-1": 218, "symmetry": "Bg", "area_percent_of_strongest": "<1", "kinetic_energy_and_motion": "Zn 52%, Ca 19%, O 17%"}, {"frequency_cm-1": 236, "symmetry": "Ag", "area_percent_of_strongest": 5, "kinetic_energy_and_motion": "O 67%, Si 28%"}, {"frequency_cm-1": 270, "symmetry": "Ag", "area_percent_of_strongest": 1, "kinetic_energy_and_motion": "O 58%, Ca 18%, Si 17%"}, {"frequency_cm-1": 281, "symmetry": "Bg", "area_percent_of_strongest": "<1", "kinetic_energy_and_motion": "O 50%, Ca 35%"}, {"frequency_cm-1": 306, "symmetry": "Bg", "area_percent_of_strongest": 11, "kinetic_energy_and_motion": "O 92%"}, {"frequency_cm-1": 312, "symmetry": "Ag", "area_percent_of_strongest": 38, "kinetic_energy_and_motion": "O 86%"}, {"frequency_cm-1": 326, "symmetry": "Ag", "area_percent_of_strongest": 10, "kinetic_energy_and_motion": "O 86%"}, {"frequency_cm-1": 345, "symmetry": "Bg", "area_percent_of_strongest": 19, "kinetic_energy_and_motion": "O 82%"}, {"frequency_cm-1": 373, "symmetry": "Ag", "area_percent_of_strongest": 55, "kinetic_energy_and_motion": "O 84%"}, {"frequency_cm-1": 379, "symmetry": "Bg", "area_percent_of_strongest": 5, "kinetic_energy_and_motion": "O 74%, Si 15%"}, {"frequency_cm-1": 435, "symmetry": "Bg", "area_percent_of_strongest": 2, "kinetic_energy_and_motion": "O 65%, Si 31%"}, {"frequency_cm-1": 495, "symmetry": "Ag", "area_percent_of_strongest": 2, "kinetic_energy_and_motion": "O 75%, Si 25%"}, {"frequency_cm-1": 500, "symmetry": "Bg", "area_percent_of_strongest": 2, "kinetic_energy_and_motion": "O 98%"}, {"frequency_cm-1": 518, "symmetry": "Ag", "area_percent_of_strongest": "<1", "kinetic_energy_and_motion": "O 69%, Si 30%"}, {"frequency_cm-1": 544, "symmetry": "Bg", "area_percent_of_strongest": 5, "kinetic_energy_and_motion": "O 72%, Si 23%"}, {"frequency_cm-1": 658, "symmetry": "Ag", "area_percent_of_strongest": 66, "kinetic_energy_and_motion": "O 69%, Si 29%"}, {"frequency_cm-1": 708, "symmetry": "Bg", "area_percent_of_strongest": "<1", "kinetic_energy_and_motion": "Si 80%, O 20%; stretches Si–O"}, {"frequency_cm-1": 866, "symmetry": "Ag", "area_percent_of_strongest": 5, "kinetic_energy_and_motion": "O 80%, Si 20%; stretches Si–O"}, {"frequency_cm-1": 895, "symmetry": "Bg", "area_percent_of_strongest": 3, "kinetic_energy_and_motion": "O 81%, Si 19%; stretches Si–O"}, {"frequency_cm-1": 971, "symmetry": "Bg", "area_percent_of_strongest": "<1", "kinetic_energy_and_motion": "O 85%, Si 15%; stretches Si–O"}, {"frequency_cm-1": 1009, "symmetry": "Ag", "area_percent_of_strongest": 100, "kinetic_energy_and_motion": "O 70%, Si 30%; stretches Si–O"}, {"frequency_cm-1": 1022, "symmetry": "Ag", "area_percent_of_strongest": 4, "kinetic_energy_and_motion": "O 54%, Si 45%; stretches Si–O"}, {"frequency_cm-1": 1029, "symmetry": "Bg", "area_percent_of_strongest": 4, "kinetic_energy_and_motion": "O 56%, Si 44%; stretches Si–O"}], "optical_modes_by_where_symmetry_allows_them": {"Raman": "14Ag + 16Bg", "infrared": "13Au + 14Bu"}, "mean_electronic_permittivity": 3.06}, "structure": {"cell": {"a": 9.815, "b": 8.95, "c": 5.256, "beta": 105.93}, "sites": [["Ca", "4e", 0, 0.2009, 0.25], ["Zn", "4e", 0, 0.5943, 0.25], ["Si", "8f", 0.2136, 0.0927, 0.7699], ["O", "8f", 0.1164, 0.4111, 0.1439], ["O", "8f", 0.1396, 0.2492, 0.6775], ["O", "8f", 0.1499, 0.0186, 0.005]], "relaxed_in": "r²SCAN", "starting_structure": "a measured one from the Crystallography Open Database"}, "ground_state": {"method": "r²SCAN", "program": "dft", "energy_above_hull_meV_per_atom": 10, "magnetic_order": "none"}, "notes_on_the_results": {"notes": ["The line at 658 cm⁻¹ is 66% as strong as the strongest, so the calculation's error could make them change places.", "In the vibration at 1009 cm⁻¹, with the largest move of an atom taken as 0.1 Å, the first-order changes of length include −0.06 to +0.14 Å for Si–O (1.59 to 1.69 Å long, and changing most at 1.59), −0.09 to −0.03 Å for Zn–O (2.07 to 2.16 Å long, and changing most at 2.07) and −0.02 to +0.01 Å for Ca–O (2.33 to 2.74 Å long, and changing most at 2.35).", "For the three strongest lines, the sites with at least 15% of the kinetic energy are: O2 (48%), Si (30%) and O1 (20%) in the Ag line at 1009 cm⁻¹; O3 (42%), Si (29%) and O1 (19%) in the Ag line at 658 cm⁻¹; O1 (46%) and O2 (31%) in the Ag line at 373 cm⁻¹. An element's sites are numbered in the structure's order.", "A separate calculation of its harmonic spectrum, by frozen waves, found no imaginary mode at its own wavevectors."]}, "run_times": {"this_property": ["r²SCAN DFPT Γ-point phonons, permittivity and Born charges with their ground state (20 atoms, 45 k-points, further k-points of its own for the field's response): 28 s on 16 vCPUs (AMD EPYC).", "r²SCAN DFPT Raman tensors and χ⁽²⁾ with their ground state (20 atoms, 3×3×3 k-mesh, 80-point k-mesh for the density and further k-points of its own for the field's response): 80 s on 16 vCPUs (Intel Xeon).", "Together these used 29 vCPU-minutes."]}}